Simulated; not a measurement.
{"formula": "KH4F5", "space_group": "I4_1/a", "property": "point defect", "of": {"defect": "interstitial F"}, "method": {"name": "r²SCAN supercell at one k-point, searched from several starting structures in PBEsol, corrected for its size, and set against HSE06's band edges", "program": "VASP 6.6.1, with our DFT code for the band edges and the permittivity, and pydefect 0.10.1 for the correction"}, "notes": ["Charges from +1 to −1 were calculated, in a supercell of 100 atoms whose images lie 11.7 Å apart. There, at one mean-value k-point, away from Γ, VASP relaxed nine defect structures with PBEsol, and then, with r²SCAN, the best at each charge that the defect held. A relaxation stops, often at its first step in the second functional, once it is predicted to gain under 4 meV more in the first or 8 meV in the second, and that gain is counted. One that runs out of steps may have up to 50 meV left. The size correction (after Kumagai and Oba) uses a static permittivity of 3.5 to 3.9 by axis.", "Each charge's spin was chosen at a k-point that splits degenerate levels, and in PBEsol unless another came close there, so a higher one may be the true one. Only its likeliest places were calculated, so a lower one may have been missed. Only the nearest neighbours are listed, so longer bonds may be left out.", "The remaining notes are on the crystal's structure and ground state.", "The gap of a halide in r²SCAN is typically 25 to 35% too narrow, by our tests."], "caution": "Some of these results are doubtful; see the notes after them.", "structure": {"origin_choice": 2, "cell": {"a": 6.215, "c": 12.791}, "sites": [["K", "4a", 0, 0.25, 0.125], ["H", "16f", 0.1218, 0.0961, 0.6885], ["F", "4b", 0, 0.25, 0.625], ["F", "16f", 0.2045, 0.4927, 0.2714]], "relaxed_in": "r²SCAN", "starting_structure": "a measured one from the Crystallography Open Database"}, "values": {"stable_charges": null, "transition_levels": null, "formation_energy_with_fermi_level_at_valence_band_top_eV": null, "formation_energy_with_fermi_level_in_mid_gap_eV": null}, "ground_state": {"method": "r²SCAN", "program": "our DFT code", "energy_above_hull_meV_per_atom": 0, "magnetic_order": "none"}, "notes_on_the_results": {"notes": ["The band edges are HSE06's, by our DFT code, 9.9 eV apart. Aligned by the mean electrostatic potential, HSE06's valence-band top lies 1.17 eV below r²SCAN's, and its conduction-band bottom 0.29 eV above r²SCAN's, whose gap is 8.48 eV with the supercell's settings. Unless it is said below, a deep level stays put while those edges move, so its depth changes by that edge's shift.", "The defect's levels aren't settled, since at a charge of +1 a run didn't finish or didn't settle.", "The study goes on without counting those runs of the defect, so none of the numbers below is settled. As the Fermi level rises through the gap, the defect's charge goes from +1 to 0, then −1. (+1/0) lies 1.45 eV above the valence-band top and 8.50 eV below the conduction-band bottom. (0/−1) lies 4.40 eV above the valence-band top and 5.55 eV below the conduction-band bottom. A missing state could only deepen the acceptor level.", "At a charge of −1, it has 6 H at 2.48 to 2.96 Å, 3 K at 2.65 Å and 5 F at 2.80 to 3.01 Å. At a charge of 0, with one unpaired electron and 76% of the atoms' spin on one F, it has 1 F at 2.09 Å and 1 H at 2.25 Å. At a charge of +1, it has 2 F at 1.67 to 1.72 Å.", "Formation energy, not settled: 1.00 eV with the Fermi level in mid-gap (0.13 eV at the valence-band top and −3.97 eV at the conduction-band bottom), under the conditions of growth that favour the defect most, with a chemical potential, counted from the element at 0 K, of −1.09 eV for F, in equilibrium with F₂ gas at 1000 K and 1 bar. Under the conditions that favour it least, it costs 1.56 eV more. Where the energy is below zero, the defect would form until it had moved the Fermi level.", "At a charge of 0 the defect can capture an electron from the conduction-band bottom, which frees 5.55 eV. Its luminescence isn't settled, since its levels aren't, so these numbers are only for information. The atoms then move, by 6.1 amu^½ Å in mass-weighted distance, and give 2.37 eV to phonons, so the emission peaks at 3.18 eV. Of that relaxation, 0.61 eV is the correction for the cell's size, mostly for the ions' polarisation beyond it. The motion and its forces are only those within the cell. By the forces that set off that motion, the phonons' mean energy is 103 meV, and so the Huang–Rhys factor is 23. That makes the band 1.16 eV wide at half its height in the cold, and 1.19 eV at 300 K. The two states' parabolas cross 1.1 eV up, which is the classical barrier to capture without light. Any error in HSE06's gap passes into these energies.", "At a charge of +1 at least one starting structure didn't settle, or rearranged the whole cell, and is left out.", "The remaining notes are on the crystal's structure and ground state.", "Its volume ends 8% smaller than in the measured structure from which it began, which is beyond the usual error."], "on_the_method": {"known_error": "This sort of defect wasn't checked systematically, but donors' levels deeper than 0.1 eV were 0.4 eV from measured ones on average, and anion vacancies' 0.6 eV; formation energies were 0.5 eV off for Schottky and Frenkel pairs, nearly all in halides, and a like calculation of neutral oxygen vacancies was 0.8 eV off."}}, "run_times": {"this_property": ["Our DFT code, r²SCAN single point, 2 runs (20 atoms): 7 s (36 k-points) and 15 s (144 k-points) on 4 vCPUs (AMD EPYC).", "Our DFT code, HSE06 single point with band energies (20 atoms, 3×3×3 k-mesh, bands at 1 k-point): 23 s on 16 vCPUs (AMD EPYC).", "Our DFT code, r²SCAN single point with band energies (20 atoms, 75 k-points, bands at 4 k-points): 7 s on 4 vCPUs (AMD EPYC).", "Our DFT code, r²SCAN DFPT Γ-point phonons, permittivity and Born charges with their ground state (20 atoms, 36 k-points, further k-points of its own for the field's response): 20 s on 16 vCPUs (AMD EPYC).", "pydefect, finite-size charge corrections, 9 runs: 2 to 3 s each on 4 vCPUs (AMD EPYC), summing to 20 s.", "Its runs, timed or not, include those on the perfect crystal, and any on an element, but not those behind its hull of competing phases."]}}